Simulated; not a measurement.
{"formula": "Sr3(BO3)P", "space_group": "P6_3/mmc", "property": "spin–orbit splittings at the band edges", "method": {"name": "r²SCAN with spin–orbit coupling", "program": "dft", "known_error": "In our tests on 11 semiconductors with no atom heavier than tellurium, r²SCAN's split-off energies were typically 5% under the measured ones (in Carrier and Wei, arXiv:cond-mat/0403409), while its gaps are usually too narrow, and its spin splittings have had only one test against measurement (Sakano et al., arXiv:1205.3005)."}, "notes": ["The bands, and so the gap, were made self-consistent with spin–orbit coupling, with no atom moved.", "The crystal has an inversion, which with time reversal keeps every level twofold, so no band's spins are split.", "The remaining notes are on the crystal's structure and ground state.", "The gap in r²SCAN is typically 20 to 30% too narrow, by our tests."], "values": {"r²SCAN_gap_without_the_coupling_eV": 2.57, "r²SCAN_gap_with_the_coupling_eV": 2.57, "valence_top_at": "K", "conduction_bottom_at": "Γ", "valence_spin_splitting_meV": 0, "valence_spin_splitting_coefficient_α_eV_Å": 0, "conduction_spin_splitting_meV": 0, "conduction_spin_splitting_coefficient_α_eV_Å": 0}, "structure": {"cell": {"a": 5.262, "c": 12.742}, "sites": [["Sr", "2b", 0, 0, 0.25], ["Sr", "4f", "1/3", "2/3", 0.6009], ["B", "2c", "1/3", "2/3", 0.25], ["P", "2a", 0, 0, 0], ["O", "6h", 0.4845, 0.969, 0.25]], "relaxed_in": "r²SCAN", "starting_structure": "a measured one from the Crystallography Open Database"}, "ground_state": {"method": "r²SCAN", "program": "dft", "energy_above_hull_meV_per_atom": 0, "magnetic_order": "none"}, "notes_on_the_results": {"notes": ["Without the coupling, neither edge is a threefold level that lies clear of the other bands, so no split-off energy is given."]}, "run_times": {"this_property": ["r²SCAN+SOC single point with band energies (16 atoms, 50 k-points, with a search for the band edges): 3.8 min on 16 vCPUs (Intel Xeon)."]}}